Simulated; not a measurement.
{"material": "amorphous Hf₀.₆B₀.₄O₁.₈ on 4H-SiC", "family": "amorphous insulators on GaN and silicon carbide", "design": {"channel": "4H-SiC", "host": "Hf", "guest": "B", "share": 0.4, "nitrogen": 0}, "what": "one cell of amorphous Hf₀.₆B₀.₄O₁.₈", "formula": "Hf24B16O72", "method": "Quenched from the melt with the learned potential PET-MAD, which also gave the vibrations, and relaxed with its cell in r²SCAN (our DFT code). The gap with vibrations is from one snapshot, so its difference from the gap at rest is noisy. A gap is at Γ. It passes over one filled level for every 20 anions, and up to as many empty ones that are spread over fewer than ten atoms. The optical permittivity is from r²SCAN in VASP.", "check_against_measurements": {"summary": "Barriers for holes were compared with 18 photoemission values from three groups, mostly of simple oxides on GaN. A change of insulator within one group's values was 0.63 eV off, against 1.03 eV for predicting no change, but among the metal oxides alone it was hardly better than predicting no change. Barriers for electrons failed the same check (1.6 eV off, no better than no change), and oxynitrides, the interface's own dipole and the other properties are unchecked.", "properties": {"barrier for holes": {"bar": "missed, with an error in a change of 0.63 eV, where 0.5 was allowed and predicting no change gives 1.03", "least_change_taken_as_resolved": "0.65 eV"}}, "failed": {"barrier for electrons": "an error in a change of 1.63 eV, against a bar of 0.50 and 1.60 for predicting no change"}}, "known_limit": "Against 12 measured cases on GaN and SiC, ten of this method's conduction edges were within about 0.8 eV, as often high as low. MgO's was about 3 eV too low, and that of an oxide of Al and Ti 1.5 eV too high. So a change in the barrier for electrons between insulators was no better than predicting none.", "caveats": ["By our own rule, a cell is partly crystallised if its cations' strongest Bragg peak is over half a perfect crystal's. Glassy ones have 0.15 to 0.4 of it, and some lie between.", "The hybrid's gaps of these glasses can miss those of real films by about 2 eV either way. Silica's is 9.9 eV against a measured 8.9 (Afanas'ev and Stesmans, 2000), and MgO's barriers on GaN are 2.3 eV for holes and 0.1 for electrons, against a measured 1.2 and 2.8 (Supardan and colleagues, 2019)."], "quench_ps": 14.1, "partly_crystallised": false, "density_g_cm3": 6.574, "optical_permittivity_zz": 3.491, "gap_ev": {"r2scan": 4.728, "hse06": 5.844, "dielectric_dependent_pbe0": 6.966, "dielectric_dependent_pbe0_with_vibrations": 6.807}, "cations": {"B": {"anions_around": 3.062, "median_bond_angstrom": 1.371}, "Hf": {"anions_around": 6.25, "median_bond_angstrom": 2.108}}, "largest_force_left_ev_angstrom": 0.057, "structure_from_learned_potential": {"lattice_angstrom": [[11.269, 0.0, 0.0], [0.0, 11.269, 0.0], [0.0, 0.0, 11.269]], "sites_fractional": [["O", 0.5144, 0.2155, 0.4961], ["O", 0.3016, 0.0847, 0.3697], ["O", 0.5709, 0.8512, 0.0925], ["O", 0.6821, 0.1768, 0.1668], ["Hf", 0.0916, 0.2441, 0.8433], ["Hf", 0.4533, 0.8527, 0.2155], ["B", 0.2515, 0.5089, 0.0898], ["Hf", 0.4525, 0.7449, 0.5439], ["O", 0.9652, 0.9486, 0.32], ["O", 0.7085, 0.2186, 0.7532], ["O", 0.0101, 0.1214, 0.2032], ["Hf", 0.9375, 0.0714, 0.0228], ["O", 0.2572, 0.6156, 0.7535], ["O", 0.2938, 0.8216, 0.8788], ["O", 0.3358, 0.44, 0.1442], ["Hf", 0.2296, 0.391, 0.3158], ["B", 0.5515, 0.6557, 0.8073], ["O", 0.6656, 0.4228, 0.4708], ["O", 0.4901, 0.1116, 0.8315], ["B", 0.0539, 0.59, 0.176], ["O", 0.1868, 0.2532, 0.2035], ["B", 0.7113, 0.221, 0.0579], ["O", 0.9859, 0.3903, 0.8725], ["Hf", 0.8869, 0.7476, 0.3395], ["O", 0.485, 0.7382, 0.8683], ["O", 0.998, 0.5948, 0.8295], ["Hf", 0.702, 0.5849, 0.5676], ["O", 0.8304, 0.953, 0.9268], ["O", 0.5209, 0.3223, 0.6986], ["O", 0.1502, 0.046, 0.5098], ["O", 0.7702, 0.7131, 0.9576], ["O", 0.0227, 0.6725, 0.2565], ["O", 0.458, 0.3857, 0.929], ["B", 0.7576, 0.0929, 0.2163], ["O", 0.2926, 0.0555, 0.8657], ["O", 0.0559, 0.0647, 0.8945], ["O", 0.8362, 0.8348, 0.744], ["O", 0.7706, 0.4689, 0.9355], ["O", 0.9825, 0.5416, 0.0925], ["Hf", 0.188, 0.9369, 0.9847], ["Hf", 0.235, 0.0249, 0.6813], ["Hf", 0.5489, 0.1475, 0.6711], ["O", 0.3115, 0.9164, 0.1308], ["Hf", 0.8982, 0.3995, 0.0427], ["O", 0.7943, 0.0311, 0.7318], ["O", 0.6525, 0.6843, 0.7488], ["O", 0.7248, 0.4771, 0.7147], ["O", 0.4088, 0.1569, 0.0209], ["Hf", 0.2, 0.5461, 0.5767], ["O", 0.0796, 0.809, 0.9432], ["Hf", 0.81, 0.6149, 0.8235], ["B", 0.5192, 0.5692, 0.2116], ["Hf", 0.4771, 0.0487, 0.4352], ["O", 0.4883, 0.0238, 0.2547], ["O", 0.8941, 0.0448, 0.506], ["O", 0.921, 0.3101, 0.4709], ["O", 0.1327, 0.4787, 0.4279], ["Hf", 0.4807, 0.3977, 0.5313], ["B", 0.2069, 0.1243, 0.4362], ["O", 0.7973, 0.1045, 0.3275], ["Hf", 0.0086, 0.1801, 0.5488], ["Hf", 0.7406, 0.839, 0.0678], ["O", 0.14, 0.1758, 0.6849], ["B", 0.8102, 0.1571, 0.7359], ["O", 0.4552, 0.8623, 0.4075], ["O", 0.2485, 0.5405, 0.977], ["O", 0.6198, 0.0145, 0.56], ["Hf", 0.6242, 0.3863, 0.8336], ["O", 0.1838, 0.0976, 0.0804], ["O", 0.139, 0.8889, 0.7095], ["O", 0.3764, 0.4215, 0.3966], ["Hf", 0.333, 0.112, 0.185], ["B", 0.1088, 0.1891, 0.1313], ["O", 0.8213, 0.2116, 0.0073], ["O", 0.3922, 0.0545, 0.601], ["B", 0.3936, 0.7961, 0.8136], ["O", 0.3312, 0.4332, 0.6372], ["O", 0.5121, 0.5414, 0.8072], ["O", 0.1621, 0.2367, 0.4342], ["Hf", 0.3301, 0.4636, 0.8255], ["B", 0.9552, 0.6979, 0.5945], ["Hf", 0.7651, 0.9003, 0.5732], ["B", 0.3966, 0.1111, 0.9066], ["B", 0.0095, 0.9979, 0.22], ["B", 0.8593, 0.0071, 0.3863], ["O", 0.0379, 0.2498, 0.0395], ["O", 0.7814, 0.9055, 0.3944], ["O", 0.4714, 0.6652, 0.2431], ["O", 0.8233, 0.5858, 0.4103], ["B", 0.8264, 0.9348, 0.8067], ["O", 0.7975, 0.0055, 0.1407], ["O", 0.1693, 0.5377, 0.1832], ["Hf", 0.479, 0.3338, 0.0963], ["O", 0.4249, 0.2489, 0.2364], ["O", 0.5721, 0.4758, 0.1795], ["O", 0.2419, 0.3151, 0.8663], ["O", 0.8346, 0.3779, 0.2067], ["B", 0.0271, 0.4793, 0.7965], ["O", 0.031, 0.9355, 0.1182], ["O", 0.0919, 0.4422, 0.7042], ["O", 0.3041, 0.6707, 0.5071], ["O", 0.5214, 0.5773, 0.5547], ["Hf", 0.8163, 0.4083, 0.3766], ["O", 0.9198, 0.7867, 0.5194], ["O", 0.6576, 0.7619, 0.5366], ["Hf", 0.1343, 0.7352, 0.7955], ["O", 0.7779, 0.7499, 0.2084], ["O", 0.9196, 0.2006, 0.7135], ["O", 0.8671, 0.6288, 0.6423], ["O", 0.6322, 0.289, 0.0011], ["O", 0.0708, 0.677, 0.6198], ["O", 0.4029, 0.8258, 0.6952]]}, "structure_after_r2scan": {"lattice_angstrom": [[11.49, 0.141, 0.042], [0.141, 10.98, -0.201], [0.042, -0.201, 11.235]], "sites_fractional": [["O", 0.5078, 0.2207, 0.4923], ["O", 0.2908, 0.0733, 0.377], ["O", 0.5739, 0.8583, 0.0933], ["O", 0.6841, 0.1949, 0.1744], ["Hf", 0.1279, 0.2156, 0.8593], ["Hf", 0.4542, 0.8603, 0.2133], ["B", 0.2533, 0.5321, 0.0588], ["Hf", 0.4414, 0.7461, 0.5444], ["O", 0.9549, 0.9581, 0.3279], ["O", 0.6874, 0.2187, 0.7579], ["O", 0.0018, 0.1311, 0.2098], ["Hf", 0.9347, 0.0703, 0.0299], ["O", 0.274, 0.6078, 0.7335], ["O", 0.3205, 0.8209, 0.9037], ["O", 0.3381, 0.4568, 0.1071], ["Hf", 0.2595, 0.4188, 0.277], ["B", 0.5701, 0.6712, 0.8005], ["O", 0.6618, 0.429, 0.4577], ["O", 0.4769, 0.1133, 0.8357], ["B", 0.0614, 0.6083, 0.1627], ["O", 0.1741, 0.2637, 0.2234], ["B", 0.7164, 0.2342, 0.0645], ["O", 0.015, 0.3657, 0.8597], ["Hf", 0.8844, 0.7501, 0.3405], ["O", 0.5113, 0.775, 0.8371], ["O", 0.0043, 0.5744, 0.8258], ["Hf", 0.7043, 0.5873, 0.5652], ["O", 0.8331, 0.9486, 0.9339], ["O", 0.5088, 0.3454, 0.6992], ["O", 0.1915, 0.9593, 0.5194], ["O", 0.7722, 0.7097, 0.9542], ["O", 0.0235, 0.6837, 0.2523], ["O", 0.4662, 0.3854, 0.9197], ["B", 0.7533, 0.1039, 0.224], ["O", 0.2785, 0.0698, 0.873], ["O", 0.0558, 0.0474, 0.9101], ["O", 0.8466, 0.8296, 0.7458], ["O", 0.7874, 0.4608, 0.9234], ["O", 0.9954, 0.5466, 0.0829], ["Hf", 0.186, 0.9256, 0.9883], ["Hf", 0.2359, 0.9879, 0.6853], ["Hf", 0.5279, 0.1584, 0.6753], ["O", 0.313, 0.9225, 0.1364], ["Hf", 0.9145, 0.4, 0.0339], ["O", 0.7733, 0.024, 0.7471], ["O", 0.6715, 0.6864, 0.7405], ["O", 0.7285, 0.4729, 0.7079], ["O", 0.3994, 0.1603, 0.0278], ["Hf", 0.1953, 0.5461, 0.5618], ["O", 0.1118, 0.7694, 0.9861], ["Hf", 0.8209, 0.6099, 0.8157], ["B", 0.5165, 0.5677, 0.2092], ["Hf", 0.4658, 0.0473, 0.4438], ["O", 0.4808, 0.038, 0.2617], ["O", 0.8777, 0.0539, 0.5181], ["O", 0.9128, 0.3243, 0.4778], ["O", 0.153, 0.474, 0.4051], ["Hf", 0.4817, 0.4058, 0.5092], ["B", 0.1915, 0.0577, 0.4485], ["O", 0.7895, 0.1174, 0.337], ["Hf", 0.9838, 0.1925, 0.5679], ["Hf", 0.7404, 0.8388, 0.0705], ["O", 0.124, 0.1421, 0.6937], ["B", 0.7891, 0.1522, 0.7471], ["O", 0.4575, 0.8604, 0.4077], ["O", 0.245, 0.5552, 0.9443], ["O", 0.6082, 0.0187, 0.5708], ["Hf", 0.6337, 0.3933, 0.8345], ["O", 0.1787, 0.0978, 0.0943], ["O", 0.147, 0.8706, 0.7773], ["O", 0.3975, 0.4613, 0.3715], ["Hf", 0.3194, 0.1183, 0.1993], ["B", 0.1016, 0.1935, 0.1464], ["O", 0.8241, 0.217, 0.0136], ["O", 0.3823, 0.0708, 0.61], ["B", 0.3997, 0.8121, 0.8159], ["O", 0.3269, 0.4232, 0.6044], ["O", 0.5277, 0.5594, 0.8223], ["O", 0.1047, 0.1415, 0.448], ["Hf", 0.3574, 0.4524, 0.7899], ["B", 0.9582, 0.6981, 0.5965], ["Hf", 0.7575, 0.9028, 0.5791], ["B", 0.3857, 0.116, 0.9108], ["B", 0.0007, 0.0048, 0.2287], ["B", 0.85, 0.0161, 0.3952], ["O", 0.0441, 0.2534, 0.0462], ["O", 0.7755, 0.9119, 0.4001], ["O", 0.4691, 0.6703, 0.2336], ["O", 0.8236, 0.5854, 0.4045], ["B", 0.8248, 0.9292, 0.8134], ["O", 0.7917, 0.0111, 0.1476], ["O", 0.1825, 0.5696, 0.1596], ["Hf", 0.4752, 0.3294, 0.0818], ["O", 0.3959, 0.2755, 0.2335], ["O", 0.5687, 0.4701, 0.175], ["O", 0.2616, 0.3159, 0.8396], ["O", 0.8476, 0.3868, 0.1955], ["B", 0.0367, 0.4557, 0.7793], ["O", 0.0229, 0.9359, 0.1269], ["O", 0.0861, 0.4319, 0.6728], ["O", 0.3005, 0.676, 0.4993], ["O", 0.521, 0.5835, 0.5693], ["Hf", 0.8136, 0.4061, 0.3666], ["O", 0.9188, 0.7874, 0.5218], ["O", 0.6568, 0.764, 0.5329], ["Hf", 0.1466, 0.6965, 0.8264], ["O", 0.7777, 0.7488, 0.2087], ["O", 0.894, 0.1955, 0.7286], ["O", 0.8738, 0.6206, 0.6348], ["O", 0.6365, 0.2953, 0.0024], ["O", 0.0724, 0.6809, 0.6255], ["O", 0.377, 0.8426, 0.6965]]}, "run_times": ["r²SCAN and HSE06 on the channel's crystal in our DFT code (8 atoms): 8 s on 16 vCPUs (Intel Xeon).", "melt, quench and vibrations of the glass with PET-MAD, 6 runs (112 atoms): 1,293 to 2,456 s each on 4 vCPUs (AMD EPYC, Intel Xeon).", "r²SCAN relaxation of the glass in our DFT code, 6 runs (112 atoms): 254 to 1,064 s each on 16 vCPUs (AMD EPYC, Intel Xeon).", "levels of the glass in our DFT code, once with HSE06 and twice with dielectric-dependent PBE0, 6 runs (112 atoms): 406 to 943 s each on 16 vCPUs (AMD EPYC, Intel Xeon).", "melt and quench of the insulator on the channel with PET-MAD, 10 runs (278 atoms): 622 to 1,452 s each on 16 vCPUs (AMD EPYC, Intel Xeon).", "r²SCAN relaxation of the stack in our DFT code, 10 runs (374 atoms): 178 to 720 s each on 16 vCPUs (AMD EPYC, Intel Xeon)."]}